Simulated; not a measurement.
{"formula": "C10H10O2", "space_group": "P-1", "property": "Bader charges", "method": {"name": "r²SCAN+rVV10, with Bader's analysis of the density", "program": "our DFT code", "known_error": "In our tests on over 100 crystals, our DFT code's and VASP's mean charges of an element differed by 0.01 e in the median, and by about 0.3 e at most, in perchlorates, where our DFT code's match a calculation with all the electrons."}, "notes": ["Sites are numbered by element in the order of the structure's list, and are given only where an element's atoms differ by 0.05 e or more.", "A Bader charge is not an oxidation state: in a salt it's usually smaller, and in an alloy it also counts how the atoms share the space.", "Our own script averages the atoms' charges, and gives any maximum of the density on a bond between two like atoms of a non-metal or metalloid to those atoms.", "The remaining notes are on the crystal's structure and ground state.", "In a crystal of molecules, the gap in r²SCAN+rVV10 was typically 35 to 45% narrower than by G₀W₀ in our tests."], "structure": {"cell": {"a": 7.24, "b": 7.114, "c": 8.724, "alpha": 96.56, "beta": 96.43, "gamma": 116.12}, "sites": [["C", "2i", 0.0387, 0.247, 0.1933], ["C", "2i", 0.0502, 0.2584, 0.0407], ["C", "2i", 0.0772, 0.7586, 0.2369], ["C", "2i", 0.1133, 0.7622, 0.0809], ["C", "2i", 0.2101, 0.2722, 0.3102], ["C", "2i", 0.2325, 0.7759, 0.3568], ["C", "2i", 0.3067, 0.781, 0.051], ["C", "2i", 0.4215, 0.3189, 0.2717], ["C", "2i", 0.4225, 0.7969, 0.3233], ["C", "2i", 0.4603, 0.7995, 0.1697], ["H", "2i", 0.1044, 0.7841, 0.7623], ["H", "2i", 0.1132, 0.2521, 0.6225], ["H", "2i", 0.1958, 0.2857, 0.0025], ["H", "2i", 0.2012, 0.773, 0.4755], ["H", "2i", 0.3352, 0.7808, 0.9318], ["H", "2i", 0.4336, 0.17, 0.2578], ["H", "2i", 0.3909, 0.1857, 0.8549], ["H", "2i", 0.4521, 0.3865, 0.1661], ["H", "2i", 0.4578, 0.1909, 0.5836], ["H", "2i", 0.4588, 0.5708, 0.6294], ["O", "2i", 0.1083, 0.2616, 0.7352], ["O", "2i", 0.1835, 0.2522, 0.4465]], "relaxed_in": "r²SCAN+rVV10", "starting_structure": "a measured one from the Crystallography Open Database"}, "values": {"mean_charges_e": {"C": 0.13, "H": 0.12, "O": -1.23}, "charges_of_unlike_sites_e": {"C1": -0.02, "C2": -0.04, "C3": 0.58, "C4": 0.01, "C5": 0.95, "C6": -0.03, "C7": -0.05, "C8": -0.06, "C9": -0.05, "C10": -0.04, "H1": 0.05, "H2": 0.66, "H3": 0.07, "H4": 0.06, "H5": 0.05, "H6": 0.06, "H7": 0.06, "H8": 0.03, "H9": 0.09, "H10": 0.07}, "mean_basin_volumes_Å3": {"C": 10.0, "H": 5.9, "O": 17.3}}, "ground_state": {"method": "r²SCAN+rVV10", "program": "our DFT code", "energy_above_hull_meV_per_atom": 181, "magnetic_order": "none"}, "notes_on_the_results": {"notes": ["The remaining notes are on the crystal's structure and ground state.", "Its volume ends 8% smaller than in the measured structure from which it began. The calculation leaves out thermal and zero-point expansion."]}, "run_times": {"this_property": ["Our DFT code, r²SCAN+rVV10 single point with Bader charges (44 atoms, 120 k-points): 33 s on 16 vCPUs (Intel Xeon)."]}}